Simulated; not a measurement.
{"formula": "C23H22BrN3O3", "space_group": "P1", "property": "relaxed structure and formation energy", "method": {"name": "r²SCAN+rVV10", "program": "dft", "known_error": "On molecular and organic crystals with hydrogen in our tests, none with a Hubbard U, it put 14 formation energies 0.1 eV per atom below their measured enthalpies, and made volumes 5% too small, on average. Its competing phases and elements may have used any of our builds. Put on one zero, their energies agreed within 0.13 meV per atom in nine of ten, but about one magnetic run in fifty ended in another state."}, "notes": ["The hull is built from a list of measured and predicted phases of these elements, in the same method. Most of those were relaxed by a learned potential and then loosely by DFT, which in a few left the potential's cell as it was.", "The formation energy leaves out zero-point energy, which matters with so much hydrogen, and in our tests those of compounds rich in N–H bonds lay 0.06 to 0.19 eV per atom below their measured enthalpies.", "The cohesive energy is relative to free atoms, and not to free molecules.", "An organic compound can lie far above the hull and still keep, since its bonds change only over high barriers.", "The groups are judged by their atoms' distances, and leave out bonds to metals.", "A label such as C1 counts that element's sites, in the structure's order.", "The formation energy is relative to graphite, H₂ molecules, O₂ molecules, N₂ molecules and solid Br₂.", "Our list of phases has no other structure of this formula, so none was compared.", "In a crystal of molecules, the gap in r²SCAN+rVV10 was typically 35 to 45% narrower than by G₀W₀ in our tests."], "values": {"formation_energy_eV_per_atom": -0.116, "energy_above_hull_meV_per_atom": 233, "cohesive_energy_eV_per_atom": 4.98, "band_gap_eV": 3.3, "gap_is_direct": false, "least_direct_gap_eV": 3.32, "density_g_per_cm3": 1.58, "volume_Å3_per_atom": 9.47, "magnetic_order": "none", "covalent_groups_of_non_metals_per_formula_unit": {"C23H22BrN3O3": 1}, "dimensions_of_bonding": 0, "is_polar": true, "nearest_neighbours_Å": {"H–N": 1.01, "C–H": 1.08, "C–O": 1.21, "C–N": 1.32, "C–C": 1.37, "N–N": 1.37, "C–Br": 1.9}, "neighbours": {"C1 and C23": "1 H at 1.09 Å and 3 C at 1.50 to 1.56 Å", "C2": "1 O at 1.21 Å, 1 N at 1.41 Å and 1 C at 1.50 Å", "C3, C4, C5, C10, C11, C12, C16, C17, C18 and C22": "1 H at 1.08 to 1.09 Å and 2 C at 1.37 to 1.42 Å (C–C–C 105 to 122°)", "C6": "2 O at 1.21 and 1.34 Å (124° apart) and 1 C at 1.52 Å", "C7 and C20": "3 C at 1.39 to 1.51 Å", "C8 and C14": "1 H at 1.08 Å, 1 C at 1.37 to 1.42 Å and 1 N at 1.32 to 1.37 Å (C–C–N 106 to 112°)", "C9": "2 H at 1.09 Å (109° apart), 1 O at 1.45 Å and 1 C at 1.51 Å (O–C–C 110°)", "C13": "3 H at 1.09 Å and 1 C at 1.51 Å", "C15": "2 C at 1.39 Å (122° apart) and 1 Br at 1.90 Å", "C19 and C21": "1 H at 1.09 to 1.10 Å, 1 N at 1.47 Å and 2 C at 1.50 to 1.56 Å", "H1, H2, H3, H4, H5, H6, H7, H8, H9, H10, H11, H12, H13, H14, H15, H16, H17, H18, H20, H21 and H22": "1 C at 1.08 to 1.10 Å", "H19": "1 N at 1.01 Å, facing 1 O at 2.50 Å (N–H···O 117°)", "O1": "2 C at 1.34 and 1.45 Å (116° apart)", "O2 and O3": "1 C at 1.21 Å", "N1": "1 N at 1.37 Å and 2 C at 1.37 and 1.41 Å", "N2": "1 C at 1.32 Å and 1 N at 1.37 Å (C–N–N 104°)", "N3": "1 H at 1.01 Å and 2 C at 1.47 Å (C–N–C 109°)", "Br": "1 C at 1.90 Å"}, "lowest_mixture_of_other_formulas": [{"formula": "C", "share_of_atoms": 0.413}, {"formula": "NH3·H2O", "space_group": "Pbca", "share_of_atoms": 0.269, "formation_energy_eV_per_atom": -0.675}, {"formula": "CH4", "space_group": "I-43m", "share_of_atoms": 0.144, "formation_energy_eV_per_atom": -0.258, "structure_is_from": "the Materials Project"}, {"formula": "NH4Br", "space_group": "P-43m", "share_of_atoms": 0.115, "formation_energy_eV_per_atom": -0.6, "structure_is_from": "the Materials Project"}, {"formula": "H2O", "space_group": "R-3", "share_of_atoms": 0.058, "formation_energy_eV_per_atom": -1.067, "structure_is_from": "the Materials Project"}], "energy_above_that_mixture_meV_per_atom": 233}, "structure": {"cell": {"a": 5.558, "b": 7.831, "c": 11.921, "alpha": 80.82, "beta": 88.17, "gamma": 74.05}, "sites": [["C", "1a", 0, 0, 0], ["C", "1a", -0.0006, 0.8135, 0.9855], ["C", "1a", 0.0281, 0.2303, 0.7544], ["C", "1a", 0.0769, 0.2363, 0.6393], ["C", "1a", 0.0619, 0.9356, 0.3242], ["C", "1a", 0.0795, 0.3196, 0.1263], ["C", "1a", 0.1279, 0.9477, 0.2097], ["C", "1a", 0.1514, 0.5911, 0.8563], ["C", "1a", 0.2417, 0.4437, 0.2654], ["C", "1a", 0.2344, 0.8429, 0.4099], ["C", "1a", 0.3338, 0.5696, 0.7758], ["C", "1a", 0.3738, 0.8638, 0.1829], ["C", "1a", 0.4217, 0.288, 0.3378], ["C", "1a", 0.4479, 0.71, 0.7796], ["C", "1a", 0.4766, 0.7602, 0.3797], ["C", "1a", 0.549, 0.7692, 0.2671], ["C", "1a", 0.7016, 0.0894, 0.7343], ["C", "1a", 0.7527, 0.0928, 0.619], ["C", "1a", 0.7912, 0.1438, 0.9281], ["C", "1a", 0.8385, 0.1584, 0.8026], ["C", "1a", 0.8605, 0.2538, 0.097], ["C", "1a", 0.9388, 0.1679, 0.5712], ["C", "1a", 0.9336, 0.0434, 0.1191], ["H", "1a", 0.0184, 0.5168, 0.8868], ["H", "1a", 0.139, 0.2784, 0.8088], ["H", "1a", 0.1506, 0.5494, 0.3144], ["H", "1a", 0.1773, 0.0258, 0.9723], ["H", "1a", 0.2238, 0.2936, 0.6023], ["H", "1a", 0.1797, 0.8328, 0.4982], ["H", "1a", 0.3306, 0.2398, 0.4139], ["H", "1a", 0.3331, 0.501, 0.1925], ["H", "1a", 0.3833, 0.4675, 0.7218], ["H", "1a", 0.4348, 0.8669, 0.0955], ["H", "1a", 0.4904, 0.1765, 0.2901], ["H", "1a", 0.5805, 0.3302, 0.3637], ["H", "1a", 0.5537, 0.0338, 0.772], ["H", "1a", 0.6026, 0.7382, 0.73], ["H", "1a", 0.614, 0.1078, 0.9456], ["H", "1a", 0.6449, 0.0385, 0.5666], ["H", "1a", 0.7364, 0.7014, 0.2435], ["H", "1a", 0.7034, 0.3072, 0.1502], ["H", "1a", 0.624, 0.3952, 0.9655], ["H", "1a", 0.7605, 0.0069, 0.143], ["H", "1a", 0.8709, 0.9973, 0.3473], ["H", "1a", 0.9748, 0.1754, 0.4809], ["O", "1a", 0.0392, 0.386, 0.2242], ["O", "1a", 0.2697, 0.3068, 0.0718], ["O", "1a", 0.8636, 0.7304, 0.0358], ["N", "1a", 0.1614, 0.7386, 0.9024], ["N", "1a", 0.3439, 0.8128, 0.8552], ["N", "1a", 0.7949, 0.3049, 0.9758], ["Br", "1a", 0.7107, 0.6216, 0.4948]], "relaxed_in": "r²SCAN+rVV10", "before_relaxation": {"source": "a measured one from the Crystallography Open Database", "space_group": "P1", "cell": {"a": 5.652, "b": 8.034, "c": 12.082, "alpha": 81.89, "beta": 88.58, "gamma": 73.86}, "sites": [["C", "1a", 0, 0, 0], ["C", "1a", 0.0002, 0.8201, 0.9834], ["C", "1a", 0.0109, 0.2342, 0.7577], ["C", "1a", 0.051, 0.2454, 0.6419], ["C", "1a", 0.0622, 0.9429, 0.3195], ["C", "1a", 0.0806, 0.3137, 0.1276], ["C", "1a", 0.1298, 0.9514, 0.2063], ["C", "1a", 0.1545, 0.5922, 0.8603], ["C", "1a", 0.2317, 0.4511, 0.261], ["C", "1a", 0.2338, 0.854, 0.4041], ["C", "1a", 0.3379, 0.5703, 0.78], ["C", "1a", 0.3713, 0.8653, 0.1813], ["C", "1a", 0.4028, 0.3027, 0.3399], ["C", "1a", 0.4379, 0.7088, 0.7812], ["C", "1a", 0.4715, 0.7704, 0.3756], ["C", "1a", 0.5441, 0.7735, 0.2645], ["C", "1a", 0.6909, 0.0927, 0.739], ["C", "1a", 0.7357, 0.1022, 0.624], ["C", "1a", 0.7917, 0.1437, 0.9305], ["C", "1a", 0.8353, 0.1612, 0.8046], ["C", "1a", 0.8668, 0.2477, 0.0978], ["C", "1a", 0.9115, 0.1789, 0.5751], ["C", "1a", 0.9368, 0.0448, 0.1168], ["H", "1a", 0.0501, 0.5192, 0.8819], ["H", "1a", 0.1072, 0.2779, 0.8035], ["H", "1a", 0.1598, 0.5525, 0.301], ["H", "1a", 0.1637, 0.0191, 0.9789], ["H", "1a", 0.1723, 0.2979, 0.6094], ["H", "1a", 0.1878, 0.8511, 0.4804], ["H", "1a", 0.3081, 0.2652, 0.4029], ["H", "1a", 0.3257, 0.4892, 0.1968], ["H", "1a", 0.3841, 0.4797, 0.7344], ["H", "1a", 0.4196, 0.8693, 0.1053], ["H", "1a", 0.4756, 0.2037, 0.2993], ["H", "1a", 0.5341, 0.3443, 0.3681], ["H", "1a", 0.568, 0.0421, 0.7717], ["H", "1a", 0.5685, 0.7256, 0.7338], ["H", "1a", 0.6301, 0.1177, 0.9462], ["H", "1a", 0.6434, 0.055, 0.5784], ["H", "1a", 0.7073, 0.7145, 0.2458], ["H", "1a", 0.7224, 0.2947, 0.145], ["H", "1a", 0.7611, 0.4073, 0.9438], ["H", "1a", 0.7831, 0.0105, 0.1384], ["H", "1a", 0.8979, 0.9982, 0.3386], ["H", "1a", 0.9367, 0.1861, 0.4967], ["O", "1a", 0.037, 0.3869, 0.2215], ["O", "1a", 0.2687, 0.2986, 0.0744], ["O", "1a", 0.8647, 0.7391, 0.0319], ["N", "1a", 0.1577, 0.7448, 0.9019], ["N", "1a", 0.3379, 0.8148, 0.8529], ["N", "1a", 0.7957, 0.3, 0.9795], ["Br", "1a", 0.701, 0.6412, 0.4901]]}}, "measured": ["Measured at 140 K: a = 5.652 Å, b = 8.034 Å, c = 12.082 Å, α = 81.89°, β = 88.58° and γ = 73.86° (Ray et al., The Journal of organic chemistry, 2018; COD 4033485). The relaxed volume is 5.6% smaller. In the measured cell, the relaxed fractional coordinates put every atom but H within 0.14 Å of its measured place, and every H within 0.86 Å. A measured place of H is often rough, above all where it was found with X-rays, which hardly see H and put it too near the atom that it is bonded to."], "notes_on_the_results": {"notes": ["DFT reaches this structure both by itself and after a learned potential has taken the relaxation's first steps. No distortion of lower symmetry was looked for, except any that an order of spins or orbitals brings, so the crystal may be unstable against one.", "Its volume ends 6% smaller than in the measured structure from which it began. The calculation leaves out thermal and zero-point expansion.", "The strongest bonds, judged by their lengths, form separate C₂₃H₂₂O₃N₃Br groups, and the shortest contact between those is H–H at 2.15 Å. Between atoms other than H it is C–O at 3.08 Å.", "No moments survive from a start with parallel spins.", "The band gap is indirect, from the zone-boundary point k = (0.5, 0, 0) to the zone-boundary point k = (0, 0.5, 0.5). The least direct gap lies at the zone-boundary point k = (0.5, 0, 0). Here k is in the reciprocal axes of the conventional cell."]}, "run_times": {"relaxation_and_ground_state": ["The learned potential PET-MAD, first guess at the structure, which DFT may not use (52 atoms): 55 s on 4 vCPUs (AMD EPYC).", "r²SCAN+rVV10 single point, 2 runs (52 atoms, 24 k-points, spin-polarised): 19 to 26 s each on 16 vCPUs (AMD EPYC).", "r²SCAN+rVV10 relaxation, 3 runs (52 atoms): from 31 s (18 k-points, 12 steps) to 50 s (24 k-points, 13 steps) on 16 vCPUs (AMD EPYC), summing to 2.0 min.", "r²SCAN+rVV10 single point with band energies, 3 runs (52 atoms, 24 k-points): from 16 s (bands at 15 k-points) to 43 s (bands at 111 k-points) on 16 vCPUs (AMD EPYC), summing to 85 s.", "Together these used 70 vCPU-minutes."]}}